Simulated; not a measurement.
{"formula": "Sr7CaPd2O12", "space_group": "R32", "property": "refractive index and optical absorption", "method": {"name": "r²SCAN by independent particles, moved to HSE06's gap, without excitons, local fields, phonons or spin–orbit coupling", "program": "dft", "known_error": "In our tests on 54 crystals with direct gaps over 1.2 eV, it missed the refractive index measured below the gap by 3% on average, while Abbe numbers were about a quarter too high, and absorption near the edge was often only half the measured."}, "notes": ["If this gap lies between the filled and the empty d levels of Pd, excitations within that shell can absorb light far below it.", "The onsets share the error of HSE06's gap. We have no test on such crystals, and in our tests on nine compounds of Pd, Pt or Ir without moments, none an oxide, fluoride or chloride, HSE06 missed the measured gap by 0.3 eV on average, either way.", "The remaining notes are on the crystal's structure and ground state.", "In our tests on compounds of Rh, Ir, Pd, Pt or Au with oxygen or a halogen, the gap in r²SCAN was typically 30 to 50% narrower than HSE06's, which may itself be too wide."], "values": {"refractive_index_at_long_wavelengths": 2.1, "electronic_permittivity": 4.41, "refractive_index_at_589_nm": 2.18, "refractive_index_at_589_nm_by_polarisation": {"across c": 2.17, "along c": 2.22}, "birefringence_at_long_wavelengths": 0.042, "birefringence_at_589_nm": 0.048, "abbe_number": 17, "onset_of_direct_absorption_at_1_per_μm_eV": 3.72, "onset_above_band_gap_eV": 0.28, "onset_of_direct_absorption_at_10_per_μm_eV": 3.99, "direct_absorption_at_589_nm_per_μm": 0, "efficiency_of_an_ideal_solar_cell_0.5_μm_thick_by_direct_absorption_percent": 0.6}, "structure": {"cell": {"a": 9.721, "c": 11.686}, "sites": [["Sr", "3a", 0, 0, 0], ["Sr", "9d", 0.3686, 0, 0], ["Sr", "9e", 0.6336, 0, 0.5], ["Ca", "3b", 0, 0, 0.5], ["Pd", "6c", 0, 0, 0.2536], ["O", "18f", 0.0255, 0.1833, 0.1518], ["O", "18f", 0.0254, 0.8445, 0.643]], "relaxed_in": "r²SCAN", "starting_structure": "a guess, made by putting other elements into another crystal's structure, and relaxing or resizing it with learned potentials"}, "ground_state": {"method": "r²SCAN", "program": "dft", "energy_above_hull_meV_per_atom": 0, "magnetic_order": "none"}, "notes_on_the_results": {"notes": ["Every transition is moved up by 1.33 eV, which makes the least direct gap 3.44 eV, as in HSE06. That is also its band gap.", "The transition across r²SCAN's least direct gap, at Γ, is forbidden or nearly so: its Kane energy 2|p|²/m is under 0.01 eV. The first transition at that point whose mean Kane energy is 1 eV or more lies 0.86 eV higher.", "The polarisations' onsets lie close together: their spread, from where one reaches 1 per μm to where all do, is 0.04 eV.", "Up to 10 eV, the mean ε₂, smoothed, has peaks of 6.4 at 4.8 eV, 8.1 at 6.4 eV and 2.0 at 7.8 eV."]}, "run_times": {"this_property": ["HSE06 single point with band energies (22 atoms, 32 k-points, bands at 2 k-points): 59 s on 16 vCPUs (AMD EPYC).", "r²SCAN single point with independent-particle optics, 2 runs (22 atoms, 54 k-points): 36 s (1 k-point for the optics, 82 empty bands) and 23 min (118 empty bands) on 4 vCPUs (AMD EPYC).", "Together these used 1.8 vCPU-hours."]}}